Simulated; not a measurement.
{"formula": "Ti2RuIr", "space_group": "P4/mmm", "property": "orbital make-up of the electronic states", "method": {"name": "r²SCAN, with Löwdin's projections of the states", "program": "our DFT code", "known_error": "In our tests on 61 crystals, our DFT code and VASP agreed within 0.05 eV on a centre and 1 point on a share nine times in ten, but another choice of orbitals often changes a share by 10 to 60% of itself, and typically moves a centre by 0.1 eV, or by 0.3 for an early metal's d and 0.7 for a metal's p."}, "notes": ["Our DFT code projects the states on free atoms' orbitals, made orthogonal by Löwdin's method, and our own script averages over energy, so counts and shares are approximate.", "A shell's centre is the mean energy of the middle 80% of its filled states, over all its element's atoms, and its marks are the means around their 10% and 90% points. Its count includes its share of the bonds, so a formally empty shell has one too.", "Energies are from the Fermi level, and states are counted down to −12 eV, or −17 for Ti 3d. A shell may have gaps between its marks, so its centre is a mean and needn't be a level. Weight in a distant band can pull a mark far out, and the centre too.", "Densities of states are of both spins, and are converged to about 5%, except beside narrow peaks and in dips. Those at the Fermi level are averaged over about 0.1 eV, so beside a steep edge they take in its tail.", "The rest of the states lies in shells that aren't named, such as most elements' outer s, or in no orbital, as between the atoms. Most metals' empty p shells aren't projected on, so their neighbours' counts and shares take in part of that weight.", "These states are calculated without spin–orbit coupling, which would split Ir 5d."], "caution": "The crystal's structure or ground state is in some doubt; see the notes after the results.", "values": {"filled_shells": {"Ti 3d": {"electrons_per_atom": 2.8, "centre_eV": -3.25, "lower_mark_eV": -5.4, "upper_mark_eV": -0.8}, "Ru 4d": {"electrons_per_atom": 7.4, "centre_eV": -3.44, "lower_mark_eV": -5.1, "upper_mark_eV": -2.1}, "Ir 5d": {"electrons_per_atom": 8.0, "centre_eV": -4.11, "lower_mark_eV": -5.6, "upper_mark_eV": -2.1}}, "states_at_the_fermi_level_per_eV_per_atom": 0.72, "mean_states_per_eV_per_atom_in_ranges_from_the_fermi_level": {"−1.5 to 0 eV": 0.3, "−0.3 to 0 eV": 0.57, "0 to 0.3 eV": 1.1, "0 to 1.5 eV": 1.84}, "shares_at_the_fermi_level_percent": {"Ti 3d": 53, "Ir 5d": 29, "Ru 4d": 9, "the rest": 8}, "states_at_the_fermi_level_per_eV_per_atom_of_its_element": {"Ti 3d": 0.77, "Ru 4d": 0.26, "Ir 5d": 0.84}}, "structure": {"cell": {"a": 3.107, "c": 6.065}, "sites": [["Ti", "2g", 0, 0, 0.2471], ["Ru", "1c", 0.5, 0.5, 0], ["Ir", "1d", 0.5, 0.5, 0.5]], "relaxed_in": "r²SCAN", "starting_structure": "a calculated one from the Alexandria database"}, "ground_state": {"method": "r²SCAN", "program": "our DFT code", "energy_above_hull_meV_per_atom": 42, "magnetic_order": "none"}, "notes_on_the_results": {"notes": ["Within 1.5 eV of the Fermi level the density of states, per eV and atom and averaged over about 0.1 eV, is highest (2.22) at +0.50 eV. Within 1.5 eV of the Fermi level it is lowest (0.16) at −0.70 eV.", "The remaining notes are on the crystal's structure and ground state.", "Another structure of this formula, one from the Materials Project in space group Fm-3m, lies 7 meV per atom below the crystal."]}, "run_times": {"this_property": ["Our DFT code, r²SCAN single point with density of states (4 atoms, 726 k-points, 4,851-point k-mesh for the density of states): 38 s on 4 vCPUs (Intel Xeon)."]}}